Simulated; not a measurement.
{"subject": "Diffusion of one Cu adatom on Ir(111) with a quarter monolayer of C", "series": ["Adatoms on Ir(111) with a quarter monolayer of C, in which the adatom changes", "Cu adatoms on Ir(111), with a quarter monolayer of an adsorbate, in which the adsorbate changes"], "substrate": "The cell has Ir₆₄C₄ and one adatom, in 10.84 × 10.84 Å at 60°, and is 23.5 Å high. It was cut from the fcc crystal (a = 3.834 Å in r²SCAN+rVV10), with close-packed rows along x, and its lowest 32 atoms are held. The added element's arrangement is a chosen model, p(2×2) and begun in the fcc hollows, and wasn't compared with others, such as mixed, clustered or misfitted ones. The clean slab was relaxed in each semilocal method, also from one random shake, which found nothing lower by over 0.02 eV. The lowest site's slab was also relaxed without its adatom. It ended under that clean slab, by 0.56 eV in r²SCAN+rVV10 (with atoms moved by up to 1.6 Å), 0.56 eV in PBEsol (with atoms moved by up to 1.6 Å) and 0.52 eV in RPBE (with atoms moved by up to 1.6 Å). So there adsorption energies count from that reconstructed layer, which this cell's size may select, and whose arrangement the site may or may not share. The clean surface's other values, the changes from it and the names of places are of the first structure. No other reconstruction was tried, whatever the real face does.", "method": {"r²SCAN+rVV10": "Plane-wave PAW in the DFT code, with a cutoff of 570 eV (the middle of a smooth one), 3 × 3 k-points centred on Γ, Gaussian smearing of 0.15 eV extrapolated to zero, and a dipole correction. Sites and saddles were run without spin, unless a test of each found a lower magnetic state. Each site and saddle is converged to 0.03 eV/Å on DFT's own forces, and each saddle's DFT curvature along its path is negative or nearly zero, unless a doubt says otherwise. Forces had an SCF tolerance of 1e-6 eV an atom, which is looser than the default. Each energy had the default, and the program's search for lower electronic states.", "PBEsol": "Converged in the same way at its own lattice constant (-0.1%), with a cutoff of 420 eV. Its points began at r²SCAN+rVV10's, and it had no search of its own for other sites or paths.", "RPBE": "Converged in the same way at its own lattice constant (+1.4%), with a cutoff of 420 eV. Its points began at r²SCAN+rVV10's, and it had no search of its own for other sites or paths.", "search": "The learned potential PET-MAD-S v1.6.0, corrected to this case's 27 r²SCAN+rVV10 points, proposed the structures. From 10 unlike places it found 4 sites and traced 5 paths between sites. Exchange with the surface's atoms isn't covered. Every energy here is DFT's, but which sites a saddle joins, and the stability of each point in other directions, rest on that corrected potential.", "left_out": "The energies have no zero-point or thermal part, and no spin–orbit coupling. The cell is neutral, and the surface has no defects but those named."}, "known_errors": ["No measurement on a strained, capped, alloyed or partly covered metal was compared. Against 87 measured barriers on flat faces, mostly of metals, r²SCAN+rVV10's median error is 26% (0.08 eV), more often too high than too low, which misses our mark of 20%. Between cases that share an adatom or a substrate and differ by over 0.1 eV, it has the right order in 169 of 186 pairs, with a mean error of 47% of the mean difference. The measurements have errors too, and those of different laboratories sometimes differ severalfold. On the 67 that all three have, the median errors are 25% in r²SCAN+rVV10, 26% in PBEsol and 19% in RPBE.", "Against 26 measured adsorption energies of metal atoms, nearly all on metals, r²SCAN+rVV10's median error is 26% (0.53 eV; always guessing the measured median gives 15%), and it binds too strongly in 21. That misses our mark of 10%.", "A harder search from other starts, begun on another potential, was made for 24 random cases of this sort. It changed none of 31 barriers by over 0.03 eV, and 2 more had a value in only one of the searches. Rearranged structures are only met by chance, and it met one over 0.1 eV below the usual search's lowest in 1 of those cases. In one its lowest site was 1.6 eV (20%) higher.", "In 15 random cases on flat metals, two more layers with a finer k-mesh and more vacuum changed barriers by a mean of 0.01 eV (2% of their mean size) and at most 0.03 eV, and adsorption energies by a mean of 0.04 eV (1% or less of their mean size) and at most 0.14 eV. In 1 case the larger cell gave no barrier. In one more the two cells' lowest sites were unlike structures, 2.8 eV apart.", "In 11 random cases on flat metals, a wider cell changed barriers by a mean of 0.01 eV (3% of their mean size) and at most 0.07 eV, and adsorption energies by a mean of 0.04 eV (1% of their mean size) and at most 0.11 eV. In one more the two cells' lowest sites were unlike structures, 1.1 eV apart."], "meanings": "An adsorption energy is from the clean slab and the free atom, and is negative where the atom binds. A barrier for hopping is the highest saddle on the lowest route that was found from the adatom's lowest site to a copy of it, less that site's energy. A structure counts as rearranged, and not as a site, if an atom of the slab has left its place, or if the adatom lies over 2 Å below where it would touch the slab from above (by covalent radii). The capping C isn't counted in that height, so a site may lie between the caps or under them. At a site the C may have moved to the next hollow, but not off the slab.", "energies_eV": {"barrier for hopping, in the easiest direction": {"r²SCAN+rVV10": 0.82, "PBEsol": 0.842, "RPBE": 0.761}, "adsorption energy": {"r²SCAN+rVV10": -3.654, "PBEsol": -3.6, "RPBE": -2.68}}, "agreement_between_methods": ["The barrier for hopping spans 0.081 eV among these 3 methods, or 10% of their mean size.", "The adsorption energy spans 0.974 eV among these 3 methods, or 29% of their mean size.", "They agree on the sign of each energy that more than one of them gives."], "rates_per_second": {"about": "At 25, 100, 250 and 400 °C, for crossing one copy of that saddle from the site that its barrier counts from, by transition-state theory with no tunnelling or recrossing. Every method takes r²SCAN+rVV10's prefactors, which treat the adatom alone, on a held slab, as a quantum harmonic oscillator. The prefactors haven't been checked against measurements, and an error of 0.1 eV in a barrier changes a rate 49-fold at 25 °C and 5.6-fold at 400 °C.", "hopping, in the easiest direction": {"prefactor": "3.9e12, 3.9e12, 3.9e12, 3.9e12 (from vibrations of 2.4, 4.7 and 6.6 THz at the site, and 3.0 and 6.3 THz across the saddle)", "r²SCAN+rVV10": "5.4e-2, 3.3e1, 4.9e4, 2.8e6", "PBEsol": "2.3e-2, 1.7e1, 3.0e4, 1.9e6", "RPBE": "5.4e-1, 2.1e2, 1.8e5, 7.8e6", "fastest_over_slowest": "23, 12, 6, 4"}}, "routes_in_r²SCAN+rVV10": {"barrier for hopping, in the easiest direction": "Routes of this height span the whole plane. On the corrected potential one of them has 4 moves, of 1.6, 1.5, 1.5 and 1.6 Å, and advances by (-5.4, 0.0) Å."}, "sites_and_saddles_in_r²SCAN+rVV10": {"lowest site": {"nearest_neighbours_A": "1 C at 1.93, 1 Ir at 2.48, 1 Ir at 2.59, 1 Ir at 2.60", "height_over_the_clean_slab's_outermost_atom_A": 0.86, "most_displaced_atom_of_the_slab": "C, by 1.59 Å, with its neighbours 1 Ir at 1.92, 1 Cu at 1.93, 2 Ir at 2.01 Å", "adatom's_Bader_charge_e": 0.48, "adatom's_Hirshfeld_moment_muB": 0.0, "change_in_the_work_function_eV": -0.55, "atoms_around_the_adatom_A": "Cu 0.00 0.00 0.00; C 0.00 -1.75 -0.82; Ir 0.00 1.47 -2.00; Ir 1.44 -0.93 -1.94; Ir -1.44 -0.93 -1.94; Ir 2.67 1.38 -2.00; Ir -2.67 1.38 -2.00; Ir 0.00 -3.31 -1.93"}, "saddle of the hop": {"energy_over_the_lowest_site_eV": 0.82, "place": "0.3 Å from an fcc hollow (above no atom of the second layer)", "nearest_neighbours_A": "1 Ir at 2.44, 1 Ir at 2.51, 1 C at 2.57, 1 Ir at 2.59", "height_over_the_clean_slab's_outermost_atom_A": 0.87, "most_displaced_atom_of_the_slab": "C, by 0.09 Å", "adatom's_Bader_charge_e": 0.44, "adatom's_Hirshfeld_moment_muB": 0.0, "change_in_the_work_function_eV": -0.61, "adatom's_rough_share_of_the_motion_along_the_path": 0.82, "atoms_around_the_adatom_A": "Cu 0.00 0.00 0.00; Ir -1.11 -0.97 -1.95; Ir 0.25 1.48 -2.02; C -2.45 -0.08 -0.79; Ir 1.55 -0.93 -1.86; C 3.00 -0.09 -0.84; Ir -2.47 1.50 -1.90; Ir 0.26 -3.20 -1.91; Ir 2.96 1.51 -1.91"}, "other site 1": {"energy_over_the_lowest_site_eV": 0.596, "place": "an hcp hollow (above an atom of the second layer)", "nearest_neighbours_A": "1 C at 1.92, 1 Ir at 2.52, 2 Ir at 2.59", "height_over_the_clean_slab's_outermost_atom_A": 0.92, "most_displaced_atom_of_the_slab": "C, by 0.15 Å", "adatom's_Bader_charge_e": 0.51, "adatom's_Hirshfeld_moment_muB": 0.0, "change_in_the_work_function_eV": -0.57, "atoms_around_the_adatom_A": "Cu 0.00 0.00 0.00; C 1.52 -0.88 -0.78; Ir -1.25 0.72 -2.06; Ir 1.50 0.76 -1.97; Ir 0.09 -1.68 -1.97; Ir 0.18 3.03 -1.96; Ir -2.54 -1.67 -1.96; Ir 2.86 -1.65 -1.95; C -1.24 3.85 -0.92; C -3.96 -0.85 -0.92"}, "other site 2": {"energy_over_the_lowest_site_eV": 0.815, "place": "an fcc hollow (above no atom of the second layer)", "nearest_neighbours_A": "2 Ir at 2.50, 1 Ir at 2.51", "height_over_the_clean_slab's_outermost_atom_A": 0.88, "most_displaced_atom_of_the_slab": "C, by 0.07 Å", "adatom's_Bader_charge_e": 0.43, "adatom's_Hirshfeld_moment_muB": 0.0, "change_in_the_work_function_eV": -0.62, "atoms_around_the_adatom_A": "Cu 0.00 0.00 0.00; Ir -1.33 -0.92 -1.90; Ir 1.34 -0.92 -1.90; Ir 0.00 1.50 -2.02; C -2.74 -0.06 -0.82; C 2.74 -0.06 -0.82; Ir -2.71 1.54 -1.91; Ir 2.71 1.54 -1.91; Ir 0.00 -3.17 -1.91"}}, "clean_surface": {"work_function_eV": {"r²SCAN+rVV10": 5.77, "PBEsol": 5.72, "RPBE": 5.51}, "top_layer's_d_band_centre_from_the_Fermi_level_eV": {"r²SCAN+rVV10": {"Ir": -2.41}}}, "free_atom": {"moment_muB": {"r²SCAN+rVV10": 1.0, "PBEsol": 1.0, "RPBE": 1.0}}, "run_times": ["r²SCAN+rVV10 relaxation of a bulk metal in the DFT code (1 atoms): 12 s on 8 vCPUs (AMD EPYC).", "r²SCAN+rVV10 relaxation of a clean slab (68 atoms): 548 s on 16 vCPUs (AMD EPYC).", "search for sites and paths on the learned potential PET-MAD-S v1.6.0 (69 atoms): 147 s on 8 vCPUs (AMD EPYC).", "r²SCAN+rVV10 single points that steer the search in the DFT code, 4 runs (69 atoms): 145 to 324 s each on 16 vCPUs (AMD EPYC, AMD EPYC 9R45, Intel Xeon).", "search for sites and paths on the learned potential PET-MAD-S v1.6.0, corrected to the DFT points so far, 3 runs (69 atoms): 213 to 317 s each on 8 vCPUs (AMD EPYC, Intel Xeon).", "r²SCAN+rVV10 points that settle a minimum, and its search for lower states, in the DFT code, 3 runs (69 atoms): 829 to 2,141 s each on 16 vCPUs (AMD EPYC, AMD EPYC 9755, Intel Xeon).", "r²SCAN+rVV10 points that settle a saddle, and its search for lower states, in the DFT code, 3 runs (69 atoms): 1,317 to 2,043 s each on 16 vCPUs (AMD EPYC 9755, Intel Xeon).", "r²SCAN+rVV10 single point of a clean slab, with the search for lower states, in the DFT code (68 atoms): 1,200 s on 16 vCPUs (Intel Xeon).", "r²SCAN+rVV10 states of a free atom in the DFT code (1 atoms): 40 s on 8 vCPUs (AMD EPYC).", "r²SCAN+rVV10 single points for the adatom's vibrations in the DFT code, 2 runs (69 atoms): 285 to 438 s each on 16 vCPUs (AMD EPYC).", "PBEsol relaxation of a bulk metal in the DFT code (1 atoms): 8 s on 8 vCPUs (AMD EPYC).", "PBEsol relaxation of a clean slab, 2 runs (68 atoms): 50 to 754 s each on 16 vCPUs (Intel Xeon).", "PBEsol single point of a clean slab, with the search for lower states, in the DFT code (68 atoms): 296 s on 16 vCPUs (Intel Xeon).", "PBEsol states of a free atom in the DFT code (1 atoms): 11 s on 8 vCPUs (AMD EPYC).", "PBEsol points that settle a minimum, and its search for lower states, in the DFT code (69 atoms): 260 s on 16 vCPUs (AMD EPYC).", "PBEsol points that settle a saddle, and its search for lower states, in the DFT code, 2 runs (69 atoms): 293 to 876 s each on 16 vCPUs (AMD EPYC, Intel Xeon).", "RPBE relaxation of a bulk metal in the DFT code (1 atoms): 9 s on 8 vCPUs (AMD EPYC).", "RPBE relaxation of a clean slab, 2 runs (68 atoms): 33 to 386 s each on 16 vCPUs (AMD EPYC).", "RPBE single point of a clean slab, with the search for lower states, in the DFT code (68 atoms): 338 s on 16 vCPUs (Intel Xeon 6975P-C).", "RPBE states of a free atom in the DFT code (1 atoms): 11 s on 8 vCPUs (AMD EPYC).", "RPBE points that settle a minimum, and its search for lower states, in the DFT code (69 atoms): 534 s on 16 vCPUs (AMD EPYC 9755).", "RPBE points that settle a saddle, and its search for lower states, in the DFT code, 2 runs (69 atoms): 649 to 802 s each on 16 vCPUs (Intel Xeon, Intel Xeon Platinum 8488C).", "r²SCAN+rVV10 relaxation of a clean slab (68 atoms): 22 s on one H100.", "r²SCAN+rVV10 single point of a clean slab, with the search for lower states, in the DFT code (68 atoms): 42 s on one H100.", "PBEsol relaxation of a clean slab (68 atoms): 21 s on one H100.", "PBEsol single point of a clean slab, with the search for lower states, in the DFT code (68 atoms): 23 s on one H100.", "RPBE relaxation of a clean slab (68 atoms): 18 s on one H100.", "RPBE single point of a clean slab, with the search for lower states, in the DFT code (68 atoms): 28 s on one H100."]}